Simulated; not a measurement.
{"formula": "Ca3Fe2N4", "space_group": "Imm2", "property": "magnetic ordering temperature, exchange couplings and magnons", "method": {"name": "r²SCAN linear response, with a classical Monte Carlo", "program": "The DFT code and UppASD 6.0.2"}, "notes": ["These values belong to the calculated collinear order, which may well not be the real one, and another order would have others.", "The spins are turned slightly, with all the electrons free to relax, and the energy is mapped on E = −Σ J e·e over pairs of unit vectors, so a positive J favours parallel spins.", "The model leaves out anisotropy, which can hold a collinear order against a small gain.", "The Curie–Weiss temperature is much rougher than an ordering temperature, and can have the wrong sign where couplings compete.", "A coupling's neighbours are the number of such pairs that an atom of its first site has, on average.", "With the same couplings, quantum spins S would have mean-field and Curie–Weiss temperatures (S + 1)/S times as large as these classical ones.", "The remaining notes are on the crystal's structure and ground state.", "r²SCAN can choose the wrong magnetic order, or give one to a crystal that really has none."], "caution": "Some of these results are doubtful; see the notes after them.", "structure": {"cell": {"a": 4.822, "b": 10.27, "c": 5.906}, "sites": [["Ca", "2a", 0, 0, 0], ["Ca", "4d", 0, 0.3124, 0.2837], ["Fe", "4d", 0, 0.3846, 0.806], ["N", "2b", 0, 0.5, 0.0287], ["N", "2b", 0, 0.5, 0.5681], ["N", "4d", 0, 0.2211, 0.87]], "relaxed_in": "r²SCAN", "starting_structure": "a calculated one from the Materials Project"}, "values": {"neel_temperature_K": null, "mean_field_temperature_K": null, "curie_weiss_temperature_K": -866, "model_keeps_the_order": false, "magnon_bandwidth_meV": null, "mean_spins_with_what_they_induce_μB": {"Fe": 2.1}, "chief_couplings": [{"pair": "Fe–Fe", "distance_Å": 2.37, "neighbours": 1, "spins": "opposed", "J_meV": -206.9}, {"pair": "Fe–Fe", "distance_Å": 4.82, "neighbours": 2, "spins": "opposed", "J_meV": -1.5}, {"pair": "Fe–Fe", "distance_Å": 6.4, "neighbours": 4, "spins": "half opposed", "J_meV": -2.3}, {"pair": "Fe–Fe", "distance_Å": 6.4, "neighbours": 4, "spins": "half opposed", "J_meV": 0.6}]}, "ground_state": {"method": "r²SCAN", "program": "dft", "energy_above_hull_meV_per_atom": 88, "magnetic_order": "antiferromagnetic"}, "notes_on_the_results": {"notes": ["In this calculation it is an insulator.", "All of one atom's couplings add up to: Fe +211 meV. In such a sum each counts as positive where it favours this order. The model fades them out between 7 and 14 Å, and each sum is of the faded ones, though the chief couplings are given whole. In the model, parallel spins lie 217 meV per spin above this order, with the structure held.", "Cooled in UppASD, the model ends in a spiral or canted state, 0.50 meV per spin below this order. That gain is 0.5% of the cooled state's energy. In that state the Fe–Fe pairs at 6.40 Å that are parallel in this order have a mean cosine of −0.31, and the Fe–Fe pairs at 6.40 Å that are opposed in this order have a mean cosine of −0.31.", "In a classical Monte Carlo (UppASD) it is disordered even at a twenty-fifth of the 818 K of mean field, so no ordering temperature or magnons are given. Its couplings of over a twentieth of the strongest join the spins only into small groups.", "The response is on a k-mesh of 135 points, with a smearing of 0.05 eV.", "For Cr, Mn, Fe and Ni, r²SCAN's couplings are usually too strong (judging by Alaei et al., arXiv:2504.15764). Classical spins order too low, which partly hides that in the temperature.", "The remaining notes are on the crystal's structure and ground state.", "Without a U, the gap in r²SCAN of a compound with moments on an open d shell can be several times too narrow."]}, "run_times": {"this_property": ["r²SCAN single point (18 atoms, 60 k-points, spin-polarised, light settings): 11 s on 16 vCPUs (AMD EPYC).", "r²SCAN single point with exchange couplings (18 atoms, 135 k-points, spin-polarised): 5.8 min on 16 vCPUs (Intel Xeon).", "UppASD, classical Heisenberg Monte Carlo temperature scan with the model's ground state (4 spins and 318 couplings per cell, supercells of some thousands of spins): 2.2 min on 2 vCPUs (AMD EPYC).", "Together these used 99 vCPU-minutes."]}}